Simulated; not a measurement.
{"formula": "BiSc2NpO8", "space_group": "Cmmm", "property": "magnetic ground state among collinear orders", "method": {"name": "r²SCAN", "program": "dft", "known_error": "On compounds of Ce, Yb and the actinides in our tests, it told rightly whether a magnet has a net moment or is an antiferromagnet in 29 of 41, and gave moments to 30 of 43 that have no magnetic order."}, "notes": ["The moments are spins alone, and a site's is that within a sphere whose radius is about 0.4 of its atom's shortest bond.", "A label such as O1 counts that element's sites, in the structure's order.", "The values with spin–orbit coupling rest on a further run, with no atom moved and the spins started along c. All the others leave it out. A small change in an actinide's spin doesn't show that the coupling matters little.", "A partly filled 5f shell has several states in r²SCAN, and a calculation can end in one that is up to 0.1 eV per atom above the lowest, with another gap and another ranking of the magnetic orders.", "The moments on neptunium are the spins alone, without the orbital moment, which opposes the spin and is usually as large or larger. The real moments on neptunium, and their order, may be quite different, or they may vanish.", "The fillings of the 5f orbitals in these states weren't compared, so some of the difference between them may not be a coupling of the spins.", "r²SCAN puts the filled 5f levels of neptunium too high and the empty ones too low, so the real gap may be much wider than r²SCAN's, as it was by 1.5 to 2 eV in our tests of three dioxides."], "caution": "Some of these results are doubtful; see the notes after them.", "values": {"magnetic_order": "antiferromagnetic", "kind_of_order_is_decided_in_this_method": true, "net_moment_μB_per_formula_unit": 0.0, "site_moments_μB": {"Bi": [0.06, -0.06], "Np": [1.08, -1.08], "O1": [0.13, -0.13], "O2": [0.05, -0.05]}, "with_spin_orbit": {"sizes_of_spin_moments_μB": {"Np": 0.99}}, "without_it_on_the_same_k_points": {"sizes_of_spin_moments_μB": {"Np": 1.08}}, "list_of_orders": [{"order": "the ground state's order (spins opposed in half of the Np–Np pairs at 4.86 Å and half at 6.78 Å)", "energy_meV_per_magnetic_atom": -23}, {"order": "spins opposed in none of the Np–Np pairs at 4.86 Å and half at 6.78 Å", "energy_meV_per_magnetic_atom": -0.4}, {"order": "spins opposed in all of the Np–Np pairs at 4.86 Å and half at 6.78 Å", "energy_meV_per_magnetic_atom": -0.4}, {"order": "spins opposed in all of the Np–Np pairs at 4.86 Å and none at 6.78 Å", "energy_meV_per_magnetic_atom": -0.2}, {"order": "parallel spins", "energy_meV_per_magnetic_atom": 0}]}, "structure": {"cell": {"a": 6.953, "b": 6.78, "c": 6.783}, "sites": [["Bi", "2a", 0, 0, 0], ["Sc", "4l", 0, 0.5, 0.2494], ["Np", "2d", 0, 0, 0.5], ["O", "4i", 0, 0.3182, 0], ["O", "4j", 0, 0.3002, 0.5], ["O", "8o", 0.1972, 0, 0.2672]], "relaxed_in": "r²SCAN", "starting_structure": "a calculated one from the Alexandria database"}, "ground_state": {"method": "r²SCAN", "program": "dft", "energy_above_hull_meV_per_atom": 77}, "notes_on_the_results": {"notes": ["By their coarse meshes of k-points, the list's energies can be several meV off.", "Spins are opposed in half of the Np–Np pairs at 4.86 Å and in half at 6.78 Å. The spins form alternating (110) layers, 4.9 Å apart.", "This is the lowest state found from seven collinear starts. The list's distances and energies, per Np, are from rougher runs with fewer k-points, on one structure close to the final one. With the two compared states relaxed and with the full k-points, this state lies 24 meV per Np below parallel spins. In the list, the states at −0.4, −0.2 and 0 are metals."]}}